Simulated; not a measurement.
{"material": "amorphous Si₇₉Ca₂₁ oxynitride with 32% N", "nominal_atomic_percent": {"Ca": 8.26, "N": 19.42, "O": 41.26, "Si": 31.06}, "how_its_cells_were_made": "The learned potential PET-MAD-S 1.6 cooled 6 melts of about 103 atoms (starting temperature 3600 to 4400 K) at 80 to 96 K/ps, with its pressure corrected to DFT's, to 45% of their starting temperature, and then to 300 K in a few ps. VASP, in r²SCAN+rVV10 without spin, then relaxed each glass's atoms and volume at 0 K. Springs kept the hot anions from pairing. So fast a quench leaves more disorder than a real glass has, and the composition may really crystallise or unmix.", "cell": "Number 6 of 6. One cell's values scatter about the glass's.", "atoms_in_the_cell": {"Ca": 9, "N": 20, "O": 43, "Si": 32}, "structure": {"method": "A learned potential's quench, last relaxed in r²SCAN+rVV10 by our DFT code.", "cubic_cell_side_angstrom": 11.163, "positions_angstrom": {"Ca": [[5.76, 2.01, 2.16], [0.32, 8.38, 2.93], [2.58, 10.42, 9.2], [8.88, 1.87, 8.51], [9.99, 10.49, 5.32], [5.4, 0.32, 6.49], [0.71, 7.1, 6.09], [5.88, 9.12, 8.75], [0.42, 4.76, 8.55]], "N": [[1.46, 0.39, 6.62], [10.91, 2.38, 1.26], [11.09, 6.5, 10.22], [4.37, 8.43, 3.85], [9.41, 0.85, 10.56], [4.62, 7.2, 1.05], [2.39, 8.85, 7.19], [1.42, 4.14, 2.75], [9.87, 3.54, 3.45], [4.76, 10.94, 2.57], [5.13, 1.06, 0.2], [0.46, 10.63, 1.28], [6.16, 7.24, 10.25], [9.98, 7.91, 0.86], [10.23, 11.09, 7.76], [3.69, 7.79, 9.41], [4.0, 3.01, 3.37], [9.09, 8.86, 3.37], [3.12, 10.72, 4.96], [8.35, 5.77, 10.97]], "O": [[7.31, 7.86, 1.61], [1.73, 2.22, 4.62], [4.75, 0.07, 8.68], [2.03, 1.52, 2.2], [8.77, 6.12, 3.89], [0.18, 9.36, 9.78], [10.95, 2.55, 7.8], [10.37, 5.14, 1.38], [0.7, 9.26, 5.13], [8.03, 7.01, 8.34], [7.3, 1.84, 6.89], [2.66, 5.46, 4.93], [1.51, 8.34, 0.53], [8.24, 10.1, 0.86], [4.94, 4.25, 5.66], [2.42, 9.48, 2.63], [8.51, 1.58, 2.05], [2.02, 6.17, 7.74], [1.33, 0.94, 9.23], [5.65, 9.57, 0.22], [10.19, 5.83, 7.15], [6.2, 4.0, 0.29], [3.85, 1.94, 6.01], [7.03, 0.23, 9.64], [2.53, 6.67, 2.6], [10.76, 0.85, 3.4], [8.71, 9.55, 9.49], [6.05, 2.0, 4.67], [4.73, 6.84, 6.01], [8.94, 7.83, 5.87], [5.67, 9.28, 6.35], [4.82, 5.88, 3.53], [6.71, 4.88, 9.04], [3.19, 10.35, 0.28], [6.79, 7.67, 4.54], [8.63, 1.4, 4.69], [4.32, 5.11, 10.1], [0.4, 6.4, 4.0], [10.28, 8.35, 7.78], [8.64, 3.25, 0.05], [7.61, 4.42, 2.31], [7.77, 3.9, 4.97], [5.49, 2.61, 9.25]], "Si": [[4.64, 2.86, 4.88], [2.78, 7.52, 8.07], [0.53, 0.95, 1.93], [8.71, 8.77, 1.71], [3.74, 10.0, 3.49], [5.59, 4.08, 9.92], [9.3, 7.13, 7.32], [7.73, 4.42, 0.68], [1.89, 9.83, 1.12], [9.38, 1.91, 0.62], [5.41, 8.15, 5.22], [8.34, 10.78, 10.55], [7.39, 6.25, 9.63], [4.1, 7.11, 2.7], [2.37, 2.76, 3.19], [1.9, 9.94, 6.01], [7.49, 2.36, 5.42], [0.14, 8.08, 10.82], [4.29, 5.6, 5.04], [10.16, 9.71, 8.68], [11.0, 3.86, 2.16], [4.69, 10.78, 0.91], [6.05, 8.04, 0.63], [9.48, 1.87, 3.36], [2.49, 1.11, 5.5], [5.53, 1.02, 9.77], [1.72, 5.63, 3.56], [0.42, 1.04, 7.93], [4.46, 6.73, 10.48], [9.94, 6.26, 0.26], [8.53, 4.57, 3.68], [8.38, 7.65, 4.33]]}}, "density": {"method": "The volume that VASP's r²SCAN+rVV10 gave after the learned potential's quench.", "known_error": "It was 4% from the measured density (root mean square) in 45 oxide glasses and dense films.", "g_per_cm3": 2.66}, "thermal_conductivity": {"method": "Calculated by the harmonic theory of Allen and Feldman, in r²SCAN+rVV10 without spin, by our plane-wave PAW DFT code. That relaxed the cell's atoms again at its volume, to 0.003 eV/Å, and found its force constants by perturbation theory, at 500 eV and Γ. They were interpolated to 4×4×4 wavevectors, with the long-ranged forces of the Born charges. A mode's diffusivity sums its couplings to the others by the heat flux, and we gave that sum's delta function a Gaussian's standard deviation of 1.4 meV, which is four spacings of the lower half of the modes. The modes have Bose–Einstein statistics, and the structure is frozen at every temperature. Anharmonicity, the long free paths of sound waves, any electrons' heat and a film's interfaces are left out.", "known_error": "It usually reads low, and it failed its check on films. For about 55 bulk oxide glasses at room temperature, it gave a median 0.8 of the measured value, and 0.65 to 1.1 for eight in ten. About a quarter of those were measured as diffusivities, which we multiplied by our own heat capacities. For 19 oxide and nitride films the median was 0.8 too, but that range was 0.5 to 1.6, and it predicted the changes between one laboratory's films no better than assuming none. In–Zn and In–Ga–Zn oxides read 0.45 to 0.75, and no oxide of Hf or Zr could be checked. Other temperatures are nearly unchecked, and the cold values can be much lower still, as Si₃N₄'s was at 100 K.", "at_300_k_w_per_m_k": 0.855, "along_x_y_and_z_at_300_k_w_per_m_k": [0.829, 0.952, 0.783], "by_temperature_w_per_m_k": {"100 K": 0.399, "150 K": 0.573, "200 K": 0.697, "250 K": 0.787, "300 K": 0.855, "400 K": 0.948, "500 K": 1.01, "600 K": 1.04}}, "dielectric_response": {"method": "Perturbation theory in r²SCAN+rVV10 by our DFT code, on a shifted 2×2×2 mesh, with the ions' part from the harmonic modes at Γ. One soft mode can dominate that part in a cell.", "known_error": "These weren't themselves checked against measurements. In 356 oxide cells both constants were a median 2% above those of a method in VASP, whose static constant erred by about 25% against measured oxides. That one was 1.6 to 1.8 times too high for five of nine films with much La or Zr, and only 0.4 to 0.6 of the four highest measured constants, those of Nb₂O₅, SrTa₂O₆, LaLuO₃ and a bismuth borate.", "electronic_dielectric_constant": 2.84, "static_dielectric_constant": 6.87, "mean_born_charges_e": {"Ca": 2.33, "N": -2.11, "O": -1.8, "Si": 3.09}}, "run_times": ["r²SCAN+rVV10 relaxation, perturbation theory with a field and Allen–Feldman sums in our DFT code (104 atoms): 443 s on 16 vCPUs (AMD EPYC)."]}